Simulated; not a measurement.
{"formula": "Si2(CN2)N2", "space_group": "Aea2", "property": "point defect", "of": {"defect": "interstitial Mo"}, "method": {"name": "DD-RSH-CAM supercell at one k-point, with the atoms relaxed from where r²SCAN left them after a search in PBEsol, and corrected for its size, with r²SCAN's changes of energy in a larger supercell of 168 atoms", "program": "VASP 6.6.1, with our DFT code for the band gap and the permittivities, and pydefect 0.10.1 for the correction", "known_error": "Only four levels of V to Ni in semiconductors were checked, which were 0.5 eV from measured ones on average and up to 1.2; those tests had no larger supercell, no relaxation in the hybrid and no 4d or 5d guest. This method failed a later check on impurities of many sorts, though it would have passed without the cases in Ge. It missed 6 of 24 measured levels, and we allowed at most a fifth. With each missed one put at a band edge, it was off by 19% of the gap on average, and a guess of mid-gap by 28%. That leaves out 82 more, which it hadn't settled or hadn't been run for. Of the 17 in hosts other than Ge it missed 3, and was off by 14%, against that guess's 25%."}, "notes": ["Charges from +6 to −4 were calculated, in a supercell of 84 atoms whose images lie 10.9 Å apart. There, at one mean-value k-point, away from Γ, VASP relaxed 65 defect structures with PBEsol, and then, with r²SCAN, the best at each charge that the defect held. A relaxation stops, often at its first step in the second functional, once it is predicted to gain under 4 meV more in the first or 8 meV in the second, and that gain is counted. One that runs out of steps may have up to 50 meV left. The size correction (after Kumagai and Oba) uses a static permittivity of 4.9 to 8.8 by axis.", "Each charge's spin was chosen at a k-point that splits degenerate levels, and in PBEsol unless another came close there, so a higher one may be the true one. Only its likeliest places were calculated, so a lower one may have been missed. Only the nearest neighbours are listed, so longer bonds may be left out.", "The remaining notes are on the crystal's structure and ground state.", "The gap in r²SCAN is typically 20 to 30% too narrow, by our tests."], "caution": "Some of these results are doubtful; see the notes after them.", "values": {"host_band_gap_eV": 7.46, "stable_charges": null, "transition_levels": [{"charges": "+4/+3", "above_valence_band_eV": 0.02, "below_conduction_band_eV": 7.45}, {"charges": "+3/+2", "above_valence_band_eV": 1.77, "below_conduction_band_eV": 5.69}, {"charges": "+2/+1", "above_valence_band_eV": 2.53, "below_conduction_band_eV": 4.94}, {"charges": "+1/0", "above_valence_band_eV": 3.38, "below_conduction_band_eV": 4.09}, {"charges": "0/-1", "above_valence_band_eV": 4.5, "below_conduction_band_eV": 2.97}, {"charges": "-1/-4", "above_valence_band_eV": null, "below_conduction_band_eV": null}], "capture_of_a_carrier": {"charge_before": 1, "captures": "electron", "zero_phonon_line_eV": 4.09, "relaxation_energy_eV": 0.88, "mean_phonon_energy_meV": 92, "huang_rhys_factor": null, "classical_barrier_to_nonradiative_capture_eV": 2.91, "emission_peak_if_radiative_eV": 3.21, "emission_width_at_300_K_eV": 0.69}}, "structure": {"cell": {"a": 5.469, "b": 13.925, "c": 4.85}, "sites": [["Si", "8b", 0.0971, 0.2023, 0], ["C", "4a", 0, 0, 0.0489], ["N", "8b", 0.0286, 0.0856, 0.0551], ["N", "8b", 0.1257, 0.2281, 0.6543]], "relaxed_in": "r²SCAN", "starting_structure": "a calculated one from the Materials Project"}, "ground_state": {"method": "r²SCAN", "program": "our DFT code", "energy_above_hull_meV_per_atom": 85, "magnetic_order": "none"}, "notes_on_the_results": {"notes": ["VASP then relaxed the perfect cell and ten of the defect's structures in DD-RSH-CAM, on the same lattice. The perfect cell's atoms moved by up to 0.06 Å, which gained 0.23 eV, and the defect's structures were given the same moves beforehand. The valence-band top is the perfect cell's highest level, moved by r²SCAN's step from its k-point to the true top. The gap of 7.46 eV is DD-RSH-CAM's by our DFT code on r²SCAN's structure, plus the 0.02 eV by which relaxing widened it at the cell's k-point. DD-RSH-CAM's share of exact exchange falls from 100% at short range to 30% at long range, which is the inverse of the crystal's electronic permittivity, and is half way between at 0.4 Å.", "The study in r²SCAN has these doubts. The closed shell at a charge of −2 came out unstable beside a stable open one, from whose structure it wasn't started. So a lower form or spin of it may have been missed, and its energy and levels aren't settled. The hybrid started only from its structures, so a level beside a charge of −2 isn't settled here either.", "With r²SCAN, VASP also relaxed the states that are stable or nearly so in a larger supercell, of 168 atoms whose images lie 13.9 Å apart, and corrected them likewise. That changed their energies by −0.10 eV at +3, −0.10 eV at +2, −0.06 eV at +1, −0.03 eV at 0, −0.04 eV at −1, −0.08 eV at −2, −0.11 eV at −3 and −0.17 eV at −4. DD-RSH-CAM wasn't run in that cell, and its energies at those charges are given the same changes.", "As the Fermi level rises through the gap, the defect's charge seems to go from +4 to +3, then +2, then +1, then 0, then −1, then −4. (+4/+3) lies 0.02 eV above the valence-band top and 7.45 eV below the conduction-band bottom. (+3/+2) lies 1.77 eV above the valence-band top and 5.69 eV below the conduction-band bottom. (+2/+1) lies 2.53 eV above the valence-band top and 4.94 eV below the conduction-band bottom. (+1/0) lies 3.38 eV above the valence-band top and 4.09 eV below the conduction-band bottom. (0/−1) lies 4.50 eV above the valence-band top and 2.97 eV below the conduction-band bottom. (−1/−4) isn't settled, and came out 6.28 eV above the valence-band top and 1.18 eV below the conduction-band bottom. It takes more than one electron at once (negative U), and there the charge −2 lies 0.60 eV higher and −3 lies 0.07 eV higher.", "Counting from the valence-band top, the study from r²SCAN's energies, in HSE06's gap of 5.8 eV, has (+3/+2) at 0.29 eV; (+2/+1) at 1.26 eV; (+1/0) at 2.13 eV; (0/−1) at 3.73 eV; (−1/−3) at 5.11 eV; (−3/−4) at 5.52 eV. That puts (+3/+2) 5.48 eV, (+2/+1) 4.51 eV, (+1/0) 3.64 eV, (0/−1) 2.04 eV, (−1/−3) 0.66 eV and (−3/−4) 0.26 eV below HSE06's conduction-band bottom. Not all of that study's levels are settled.", "At a charge of +4, with two unpaired electrons and 89% of the atoms' spin on one Mo, it has 7 N at 2.06 to 2.42 Å. At a charge of +3, with one unpaired electron and 88% of the atoms' spin on one Mo, it has 5 N at 2.13 to 2.22 Å. At a charge of +2, it has 5 N at 2.00 to 2.25 Å and 1 C at 2.14 Å. At a charge of +1, with one unpaired electron and 82% of the atoms' spin on one Mo, it has 3 N at 1.98 to 2.26 Å and 2 C at 2.05 to 2.11 Å. At a charge of 0, it has 3 N at 2.00 to 2.02 Å and 3 C at 2.06 to 2.14 Å.", "At a charge of −2 it can rearrange, but the best such structure that was found misses being stable by 0.60 eV where it comes nearest: it has 4 C at 2.12 to 2.24 Å, 5 N at 2.22 to 2.36 Å and 2 Si at 2.87 to 2.90 Å, and 2 C atoms have moved 0.7 to 0.8 Å towards it.", "The defect's own relaxation in DD-RSH-CAM gained 0.64 eV at +6, 0.21 eV at +4, 0.83 eV at +3, 0.45 eV at +2, 0.20 eV at +1, 0.22 eV at 0, 0.16 eV at −1, 0.18 eV at −2, 0.14 eV at −3 and 0.16 eV at −4.", "At a charge of +1 the defect can capture an electron from the conduction-band bottom, which frees 4.09 eV. The atoms then move, by 3.2 amu^½ Å in mass-weighted distance, and give 0.88 eV to phonons, so the emission peaks at 3.21 eV. Of that relaxation, 0.27 eV is the correction for the cell's size, mostly for the ions' polarisation beyond it. The motion and its forces are only those within the cell. By the forces that set off that motion, the phonons' mean energy is 92 meV, and so the Huang–Rhys factor is 9.6. That makes the band 0.67 eV wide at half its height in the cold, and 0.69 eV at 300 K. The two states' parabolas cross 2.9 eV up, which is the classical barrier to capture without light. Any error in DD-RSH-CAM's gap passes into these energies. Stiff modes rule the phonons' mean energy, and far softer ones the atoms' motion, so that Huang–Rhys factor can't be trusted. This isn't the light of a transition within Mo's own d or f shells, which wasn't calculated. This hybrid's light wasn't checked against measurement.", "At a charge of −4 at least one starting structure didn't settle, or rearranged the whole cell, and is left out. Where Mo has a partly filled d or f shell, its levels are less sure, since its starting structures and spins come from semilocal functionals, and a hybrid too can misplace such a shell. That near the valence-band top, and at so high a charge, (+4/+3) may not lie in the gap at all, given the error of the correction for the cell's size.", "The larger supercell lowers the level (+4/+3) by 0.10 eV, or 1% of the gap. That move may be false, since the charge +4 wasn't run there and got no change. In the study in r²SCAN, the last hole at a charge of +4 and +3 is bound hardly more deeply, if at all, than one that traps itself in the perfect crystal, which gains 0.30 eV with its self-interaction avoided. So it may belong or pass to the host, and those charges may not be stable.", "This defect has no settled list of stable charges in r²SCAN, HSE06 or DD-RSH-CAM, so the functionals aren't compared on those, or on whether it has donor or acceptor levels. Of the levels that can be compared, (+3/+2) differs most: r²SCAN, HSE06 and DD-RSH-CAM put it 5%, 8% and 24% of the way up their gaps, and differ by 19% of the gap. Levels that aren't settled in r²SCAN, HSE06 or DD-RSH-CAM are left out of this comparison, and the functionals may differ more on those. These results aren't independent: each hybrid starts from r²SCAN's structures and spins and tries no other charge, and r²SCAN takes HSE06's band edges.", "Across a series of dopants between the atoms in this crystal, r²SCAN and HSE06 agree on the trend of the levels that both give as values. Among 5 dopants, 22 pairs of those levels have the same charges and lie at least 5% of the gap apart in some functional, and both put 22 of these pairs in the same order. That leaves out any level that one of them doesn't settle, on which they may agree less. DD-RSH-CAM has too few of those levels to be compared."]}, "run_times": {"this_property": ["Our DFT code, r²SCAN DFPT permittivity and Born charges with their ground state (14 atoms, 75 k-points, further k-points of its own for the field's response): 8 s on 16 vCPUs (AMD EPYC).", "Our DFT code, RPA@r²SCAN dielectric matrix at one q-point with its ground state (14 atoms, 6 k-points, 770 empty bands, 150 eV screening cutoff): 28 s on 16 vCPUs (AMD EPYC).", "Our DFT code, DD-RSH-CAM single point (14 atoms, 36 k-points): 24 s on 16 vCPUs (AMD EPYC).", "Our DFT code, DD-RSH-CAM's screened stand-in single point with band energies (14 atoms, 36 k-points, bands at 5 k-points): 42 s on 16 vCPUs (AMD EPYC).", "Our DFT code, r²SCAN single point (14 atoms, 75 k-points): 8 s on 4 vCPUs (AMD EPYC).", "Our DFT code, HSE06 single point with band energies (14 atoms, 36 k-points, bands at 5 k-points): 26 s on 16 vCPUs (AMD EPYC).", "Our DFT code, r²SCAN single point with band energies (14 atoms, 144 k-points, bands at 4 k-points): 12 s on 4 vCPUs (AMD EPYC).", "Our DFT code, r²SCAN DFPT Γ-point phonons, permittivity and Born charges with their ground state (14 atoms, 75 k-points, further k-points of its own for the field's response): 12 s on 16 vCPUs (AMD EPYC).", "pydefect, finite-size charge corrections, 88 runs: 2 to 4 s each on 4 vCPUs, summing to 3.8 min.", "Its runs, timed or not, include those on the perfect crystal, and the semilocal search for the defect's structures."]}}